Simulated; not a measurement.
{"formula": "Cs3Sn2I9", "space_group": "P-3m1", "property": "orbital make-up of the electronic states", "method": {"name": "r²SCAN+rVV10, with Löwdin's projections of the states", "program": "our DFT code", "known_error": "In our tests on 61 crystals, our DFT code and VASP agreed within 0.05 eV on a centre and 1 point on a share nine times in ten, but another choice of orbitals often changes a share by 10 to 60% of itself, and typically moves a centre by 0.1 eV, or by 0.3 for an early metal's d and 0.7 for a metal's p."}, "notes": ["Our DFT code projects the states on free atoms' orbitals, made orthogonal by Löwdin's method, and our own script averages over energy, so counts and shares are approximate.", "A shell's centre is the mean energy of the middle 80% of its filled states, over all its element's atoms, and its marks are the means around their 10% and 90% points. Its count includes its share of the bonds, so a formally empty shell has one too.", "Energies are from the Fermi level, and states are counted down to −17 eV. A shell may have gaps between its marks, so its centre is a mean and needn't be a level. Weight in a distant band can pull a mark far out, and the centre too.", "Densities of states are of both spins, and are converged to about 5%, except beside narrow peaks and in dips. Those at the Fermi level are averaged over about 0.1 eV, so beside a steep edge they take in its tail.", "The empty d shell of Cs isn't projected on, though those of Ca, Sr and Ba are. So the other atoms' figures take in part of that weight, and can read up to about a fifth higher than they would beside one of those three.", "The rest of the states lies in shells that aren't named, such as most elements' outer s, or in no orbital, as between the atoms. Most metals' empty p shells aren't projected on, so their neighbours' counts and shares take in part of that weight.", "These states are calculated without spin–orbit coupling, which would split Cs 5p, I 5p and Sn 5p."], "caution": "The crystal's structure or ground state is in some doubt; see the notes after the results.", "values": {"filled_shells": {"Cs 5p": {"electrons_per_atom": 6.0, "centre_eV": -8.43, "lower_mark_eV": -8.5, "upper_mark_eV": -8.4}, "Sn 5s": {"electrons_per_atom": 1.6, "centre_eV": -7.03, "lower_mark_eV": -11.6, "upper_mark_eV": -1.2}, "Sn 5p": {"electrons_per_atom": 2.0, "centre_eV": null, "lower_mark_eV": null, "upper_mark_eV": -2.3}, "I 5p": {"electrons_per_atom": 5.4, "centre_eV": -2.28, "lower_mark_eV": -4.1, "upper_mark_eV": -1.3}}, "states_at_the_fermi_level_per_eV_per_atom": 0.06, "mean_states_per_eV_per_atom_in_ranges_from_the_fermi_level": {"−1.5 to 0 eV": 0.44, "−0.3 to 0 eV": 0.082, "0 to 0.3 eV": 0.26, "0 to 1.5 eV": 0.095}, "shares_at_the_fermi_level_percent": {"I 5p": 62, "Sn 5s": 28, "Sn 5p": 6, "the rest": 4}, "states_at_the_fermi_level_per_eV_per_atom_of_its_element": {"Sn 5s": 0.12, "Sn 5p": 0.026, "I 5p": 0.058}}, "structure": {"cell": {"a": 8.328, "c": 10.232}, "sites": [["Cs", "1a", 0, 0, 0], ["Cs", "2d", "1/3", "2/3", 0.3377], ["Sn", "2d", "1/3", "2/3", 0.8151], ["I", "3e", 0.5, 0, 0], ["I", "6i", 0.1657, 0.8343, 0.6641]], "relaxed_in": "r²SCAN+rVV10", "starting_structure": "a calculated one from the Alexandria database"}, "ground_state": {"method": "r²SCAN+rVV10", "program": "our DFT code", "energy_above_hull_meV_per_atom": 4, "magnetic_order": "none"}, "notes_on_the_results": {"notes": ["Part of Sn 5p lies far down, among the s bands, which pull its lower mark down to −12.7 eV, and can pull its centre too, which comes out at −5.21 eV, so neither is given as a value.", "Within 1.5 eV of the Fermi level the density of states, per eV and atom and averaged over about 0.1 eV, is highest (1.70) at the lower end of that range. Within 1.5 eV of the Fermi level it is lowest (0.000) at the upper end of that range.", "The remaining notes are on the crystal's structure and ground state.", "The ground state's bands, in r²SCAN+rVV10, touch or overlap only slightly, and that functional can close a real gap."]}, "run_times": {"this_property": ["Our DFT code, r²SCAN+rVV10 single point with density of states (14 atoms, 48 k-points, 567-point k-mesh for the density of states): 49 s on 16 vCPUs (Intel Xeon)."]}}